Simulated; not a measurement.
{"formula": "Ba2ScO3Cl", "space_group": "P4/nmm", "property": "effective masses", "method": {"name": "r²SCAN without spin–orbit coupling or phonons, as the bare bands' conductivity masses, averaged over each edge's carriers at 300 K", "program": "The DFT code and BoltzTraP2 26.3.1", "known_error": "In our tests against HSE06 with spin–orbit coupling, r²SCAN's mean masses were 8% off for the electrons of 12 semiconductors and 13% off for the holes of nine, which were mostly too light."}, "notes": ["A carrier's mass is the harmonic mean over directions.", "The distance to the next band is the least at one k-point, among the states within 0.1 eV of the edge.", "Values are capped at 50 mₑ. A heavier mass is only rough, and the interpolation's noise can make it far too light.", "The remaining notes are on the crystal's structure and ground state.", "The gap in r²SCAN is typically 20 to 30% too narrow, by our tests."], "caution": "Some of these results are doubtful; see the notes after them.", "structure": {"origin_choice": 2, "cell": {"a": 4.201, "c": 14.888}, "sites": [["Ba", "2c", 0.25, 0.25, 0.0962], ["Ba", "2c", 0.25, 0.25, 0.349], ["Sc", "2c", 0.25, 0.25, 0.7874], ["O", "2c", 0.25, 0.25, 0.9195], ["O", "4f", 0.75, 0.25, 0.2333], ["Cl", "2c", 0.25, 0.25, 0.577]], "relaxed_in": "r²SCAN", "starting_structure": "a calculated one from the Open Quantum Materials Database"}, "values": {"electron_mass_mₑ": 0.66, "electron_masses_by_direction_mₑ": {"in the ab plane": 0.52, "along c": 1.4}, "electron_density_of_states_mass_mₑ": 0.67, "effective_density_of_conduction_states_at_300_K_per_cm3": 1.4e+19, "conduction_bottom_at": "Γ", "distance_to_the_next_conduction_band_eV": 0.37, "hole_mass_mₑ": 2.4, "hole_masses_by_direction_mₑ": {"in the ab plane": 1.6, "along c": "over 50"}, "hole_density_of_states_mass_mₑ": 4.3, "effective_density_of_valence_states_at_300_K_per_cm3": 2.2e+20, "valence_top_at": "A", "distance_to_the_next_valence_band_eV": 0.0}, "ground_state": {"method": "r²SCAN", "program": "dft", "energy_above_hull_meV_per_atom": 0, "magnetic_order": "none"}, "notes_on_the_results": {"notes": ["Holes, whose edge lies at A: 1.59 mₑ in the ab plane and over 14000 along c, with a harmonic mean of 2.38. Their density-of-states mass, with all bands and valleys, is 4.30 mₑ. Two bands meet at the edge, to within 5 meV.", "HSE06 puts the valence top at M, so the holes' masses may differ from these."]}, "run_times": {"this_property": ["r²SCAN single point with band energies, 2 runs (14 atoms, 32 k-points): 9 s (bands at 1 k-point) and 16 s (bands at 30 k-points) on 4 vCPUs (Intel Xeon).", "r²SCAN single point with band energies, 4 runs (14 atoms, 32 k-points): from 6 s (bands at 109 k-points) to 20 s (bands at 320 k-points) on 16 vCPUs, summing to 49 s.", "BoltzTraP2, band interpolation and Boltzmann transport (14 atoms, 6 bands, 190 irreducible k-points): 3 s on 4 vCPUs (AMD EPYC).", "Together these used 15 vCPU-minutes."]}}